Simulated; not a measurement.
{"formula": "La4AgSn8", "space_group": "Pmm2", "property": "plasma frequency and Fermi velocity", "method": {"name": "r²SCAN", "program": "The DFT code and BoltzTraP2 26.3.1", "known_error": "In our tests on 28 metals, its plasma frequencies missed the measured ones by 13% in the median and were mostly too high, most of all in the magnets Fe and FeSn, at 1.7 and 2.6 times the measured."}, "notes": ["BoltzTraP2 interpolated the bands from 693 irreducible k-points. The sums over the Fermi surface are at 300 K, without spin–orbit coupling. The plasma frequency is Drude's, unscreened. All electrons are taken to have one mean free path λ, which isn't calculated. Correlations that make electrons heavier are left out."], "structure": {"cell": {"a": 4.458, "b": 4.558, "c": 18.633}, "sites": [["La", "1a", 0, 0, 0], ["La", "1b", 0, 0.5, 0.485], ["La", "1c", 0.5, 0, 0.2046], ["La", "1d", 0.5, 0.5, 0.6964], ["Ag", "1a", 0, 0, 0.7711], ["Sn", "1a", 0, 0, 0.3485], ["Sn", "1a", 0, 0, 0.6278], ["Sn", "1b", 0, 0.5, 0.1555], ["Sn", "1b", 0, 0.5, 0.8614], ["Sn", "1c", 0.5, 0, 0.5301], ["Sn", "1c", 0.5, 0, 0.8614], ["Sn", "1d", 0.5, 0.5, 0.0547], ["Sn", "1d", 0.5, 0.5, 0.3411]], "relaxed_in": "r²SCAN", "starting_structure": "a calculated one from the Alexandria database"}, "values": {"plasma_frequency_eV": 3.35, "rms_fermi_velocity_1e5_m_per_s": 5.27, "resistivity_times_mean_free_path_1e-16_ohm_m2": 27.4, "lowest_plasma_frequency_eV": 1.25, "highest_plasma_frequency_eV": 4.32, "resistivity_times_mean_free_path_along_best_axis_1e-16_ohm_m2": 16.8, "resistivity_times_mean_free_path_along_worst_axis_1e-16_ohm_m2": 113}, "ground_state": {"method": "r²SCAN", "program": "dft", "energy_above_hull_meV_per_atom": 24, "magnetic_order": "none"}, "notes_on_the_results": {"notes": ["The plasma frequency is 4.32 eV along a, 3.67 along b and 1.25 along c, with a root mean square of 3.35. On their own k-mesh, these sums have 0.45 states per eV and atom at the Fermi level.", "The resistivity times λ is 16.8 × 10⁻¹⁶ Ω m² along a, 24.3 along b and 113 along c, with a harmonic mean of 27.4."]}, "run_times": {"this_property": ["r²SCAN single point with band energies, 7 runs (13 atoms, 140 k-points): from 23 s (bands at 52 k-points) to 91 s (bands at 693 k-points) on 16 vCPUs (AMD EPYC), summing to 7.1 min.", "BoltzTraP2, band interpolation and Boltzmann transport, 4 runs (13 atoms, 7 bands): from 4 s (118 irreducible k-points) to 5 s (693 irreducible k-points) on 4 vCPUs (Intel Xeon), summing to 18 s.", "Together these used 1.9 vCPU-hours."]}}